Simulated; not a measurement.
{"formula": "BiTeI", "space_group": "P3m1", "property": "relaxed structure and ground state", "method": {"name": "OFR2", "program": "VASP 6.6.1", "in_general": "The crystal is relaxed with density functional theory in VASP, a plane-wave PAW code, using OFR2, a meta-GGA functional that takes the density's Laplacian in place of the orbitals' kinetic energy, with spin. DFT starts from a learned potential's guess (PET-MAD or PET-OMat) where that lies near the starting structure, and from the starting structure too where the guess goes far. A few collinear magnetic orders are tried wherever a moment survives, and the relaxation keeps the starting symmetry unless such an order lowers it. All this is at 0 K, for perfectly ordered crystals, without zero-point energy, spin–orbit coupling, a Hubbard U or long-range dispersion forces. VASP gives the energies, forces and stresses, and our own optimiser moves the atoms and the cell, with the stress corrected for the finite cutoff. In our tests 14 of 17 magnets with up to four atoms gave a result, for 4 to 38 core-hours each, and most larger ones hadn't after three hours on 16 CPUs. Its stress missed its energy's slope by enough to move the volumes of elemental H, Mn and Fe by 4 to 5%, and its forces on Zr were noisy by up to 0.08 eV/Å. Two elements that it doesn't take here converged in it to energies that seem too low by over 0.1 eV per atom, and a compound could do the same.", "caveats": ["Spin–orbit coupling, which is left out, may narrow or close this gap. In our tests on 266 insulators with bismuth, pooled over methods from PBE and r²SCAN to hybrids and G₀W₀, it took 0.45 eV off the gap in the median, and up to 1.7.", "In our tests this functional took one or more elements, which it isn't run on, to energies that seem too low by over 0.1 eV per atom. A compound could do the same.", "It is sometimes given in P3, a subgroup of this structure's P3m1."]}, "structure": {"cell": {"a": 4.341, "c": 7.016}, "sites": [["Bi", "1a", 0, 0, 0], ["Te", "1b", "1/3", "2/3", 0.2416], ["I", "1c", "2/3", "1/3", 0.7043]], "relaxed_in": "OFR2", "starting_structure": "a calculated one from the Materials Project", "before_relaxation": {"space_group": "P3m1", "cell": {"a": 4.396, "c": 7.223}, "sites": [["Bi", "1a", 0, 0, 0], ["Te", "1b", "1/3", "2/3", 0.2345], ["I", "1c", "2/3", "1/3", 0.7102]]}}, "values": {"volume_Å3_per_atom": 38.16, "density_g_per_cm3": 6.72, "formation_energy_eV_per_atom": -0.383, "band_gap_eV": 1.36, "least_direct_gap_eV": 1.41, "magnetic_order": "none"}, "notes_on_the_results": {"notes": ["Relaxed BiTeI: space group P3m1, 3 atoms in the primitive cell, 38.16 Å³ per atom, 6.72 g/cm³", "Neighbours: Bi has 3 Te at 3.03 Å and 3 I at 3.25 Å [BiTe₃I₃ octahedron, angles 84 to 92°]. Te has 3 Bi at 3.03 Å. I has 3 Bi at 3.25 Å.", "The strongest bonds, judged by their lengths, form layers, and the shortest contact between those is Te–I at 4.10 Å.", "Formation energy: −0.383 eV per atom, from rhombohedral Bi (space group R-3m), trigonal Te (space group P3_121) and solid I₂ (space group Cmce).", "Magnetism: no moments survive from a start with parallel spins.", "Band gap (OFR2): 1.36 eV, indirect, from a point near k = (0.04, 0.03, 0.5) to A. At their nearest, the two edges' k-points lie 0.10 Å⁻¹ apart. The least direct gap is 1.41 eV, at A. Spin–orbit coupling, which is left out, may narrow or close this gap. In our tests on 266 insulators with bismuth, pooled over methods from PBE and r²SCAN to hybrids and G₀W₀, it took 0.45 eV off the gap in the median, and up to 1.7. Here k is in the reciprocal axes of the conventional cell."]}, "run_times": {"this_calculation": ["VASP, OFR2 single point (3 atoms, 75 k-points, spin-polarised, light settings): 38 s on 4 vCPUs (Intel Xeon).", "The learned potential PET-OMat, finite-difference Hessian to precondition DFT's relaxation, 2 runs (3 atoms): 8 to 17 s each on 4 vCPUs.", "VASP, OFR2 relaxation, 2 runs (3 atoms): 6.2 min (240 k-points, 3 steps) and 7.0 min (75 k-points, 5 steps) on 4 vCPUs (AMD EPYC).", "VASP, OFR2 single point with band energies, 6 runs (3 atoms, 108 k-points): from 60 s (bands at 10 k-points) to 4.6 min (bands at 140 k-points) on 4 vCPUs, summing to 11 min.", "Together these used 1.7 vCPU-hours."]}}